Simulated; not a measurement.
{"formula": "Bi6O5F8", "space_group": "P1", "property": "Bader charges", "method": {"name": "r²SCAN, with Bader's analysis of the density", "program": "our DFT code", "known_error": "In our tests on over 100 crystals, our DFT code's and VASP's mean charges of an element differed by 0.01 e in the median, and by about 0.3 e at most, in perchlorates, where our DFT code's match a calculation with all the electrons."}, "notes": ["Sites are numbered by element in the order of the structure's list, and are given only where an element's atoms differ by 0.05 e or more.", "A Bader charge is not an oxidation state: in a salt it's usually smaller, and in an alloy it also counts how the atoms share the space.", "Our own script averages the atoms' charges, and gives any maximum of the density on a bond between two like atoms of a non-metal or metalloid to those atoms.", "The values leave out spin–orbit coupling.", "The remaining notes are on the crystal's structure and ground state.", "With spin–orbit coupling a gap in r²SCAN is usually too narrow, so it needn't be nearer the real one than the gap without."], "caution": "The crystal's structure or ground state is in some doubt; see the notes after the results.", "values": {"mean_charges_e": {"Bi": 2.11, "O": -1.25, "F": -0.8}, "charges_of_unlike_sites_e": {"Bi1": 2.04, "Bi2": 2.15, "Bi3": 2.2, "Bi4": 2.06, "Bi5": 2.09, "Bi6": 2.11, "F1": -0.79, "F2": -0.78, "F3": -0.81, "F4": -0.82, "F5": -0.79, "F6": -0.77, "F7": -0.81, "F8": -0.8}, "mean_basin_volumes_Å3": {"Bi": 17.6, "O": 13.7, "F": 13.6}}, "structure": {"cell": {"a": 3.994, "b": 5.836, "c": 12.158, "alpha": 90.26, "beta": 90.33, "gamma": 90.32}, "sites": [["Bi", "1a", 0, 0, 0], ["Bi", "1a", -0.0636, 0.002, 0.6902], ["Bi", "1a", 0.5147, 0.4517, 0.5007], ["Bi", "1a", 0.5077, 0.412, 0.1665], ["Bi", "1a", 0.4955, 0.4334, 0.8347], ["Bi", "1a", 1.0057, 0.9844, 0.3213], ["O", "1a", 0.0182, 0.2196, 0.8494], ["O", "1a", 0.5117, 0.1954, 0.325], ["O", "1a", 0.5072, 0.1957, 0.0124], ["O", "1a", 0.5336, 0.2704, 0.6702], ["O", "1a", 1.0076, 0.2017, 0.1637], ["F", "1a", 0.0292, 0.6223, 0.7544], ["F", "1a", 0.5211, 0.7909, 0.5968], ["F", "1a", 0.5111, 0.7077, 0.3413], ["F", "1a", 0.4891, 0.6874, 0.0109], ["F", "1a", 0.5526, 0.9042, 0.8131], ["F", "1a", 1.013, 0.6329, 0.4815], ["F", "1a", 1.0054, 0.1807, 0.5001], ["F", "1a", 1.0035, 0.7191, 0.1786]], "relaxed_in": "r²SCAN", "starting_structure": "a calculated one from the Materials Project"}, "ground_state": {"method": "r²SCAN", "program": "our DFT code", "energy_above_hull_meV_per_atom": 44, "magnetic_order": "none"}, "notes_on_the_results": {"notes": ["The remaining notes are on the crystal's structure and ground state.", "The crystal's relaxation moved far from the starting structure.", "Another structure of this formula, one from the Materials Project in space group P2_1/c, lies 10 meV per atom below the crystal.", "Without spin–orbit coupling, a wide gap in r²SCAN of an oxide of Bi is typically within about 10% of the measured edge of absorption."]}, "run_times": {"this_property": ["Our DFT code, r²SCAN single point with Bader charges (19 atoms, 140 k-points): 27 s on 16 vCPUs (Intel Xeon)."]}}